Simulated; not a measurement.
{"formula": "AgCuAl2Te4", "space_group": "I-4", "property": "Seebeck coefficient against doping and temperature", "of": {"carriers": "holes"}, "method": {"name": "Boltzmann equation at a constant relaxation time, on HSE06's bands with spin–orbit coupling, as our own script fitted them to its levels and r²SCAN's", "program": "The DFT code and BoltzTraP2 26.3.1"}, "notes": ["BoltzTraP2 interpolated the bands from 192 k-points that symmetry leaves distinct, and misses further points near the edges by about 1 meV.", "Each mass is that of one parabolic band with as many holes and the same conductivity or Seebeck coefficient.", "The values without an axis are for grains of all orientations side by side.", "While one sign of carrier conducts, the coefficient depends on how the relaxation time changes with energy, and not on its length. The second set of values has scattering in proportion to the density of states, which in doped crystals missed measurements by more, nearly always falling short, and sometimes had the wrong sign.", "The highest power factor is sought among the dopings of 10¹⁷ to 10²¹ per cm³ that give the coefficient the carriers' own sign, and leave the Fermi level within 0.5 eV of the gap.", "Doping only moves the Fermi level in the static crystal's bands, which is crude at 10²¹ per cm³. Phonon drag and polarons are left out, and whether the crystal can be so doped or so heated isn't calculated.", "The remaining notes are on the crystal's structure and ground state.", "r²SCAN+rVV10 puts Cu's and Ag's filled d levels too high, so such a compound's gap is typically 0.6 to 1.1 eV too narrow, and can close.", "With spin–orbit coupling a gap in r²SCAN+rVV10 is usually too narrow, so it needn't be nearer the real one than the gap without."], "caution": "Some of these results are doubtful; see the notes after them.", "structure": {"cell": {"a": 6.16, "c": 12.05}, "sites": [["Ag", "2a", 0, 0, 0], ["Cu", "2c", 0, 0.5, 0.25], ["Al", "2b", 0, 0, 0.5], ["Al", "2d", 0, 0.5, 0.75], ["Te", "8g", 0.2372, 0.2445, 0.3692]], "relaxed_in": "r²SCAN+rVV10", "starting_structure": "a calculated one from the Open Quantum Materials Database"}, "values": {"net_doping_per_cm3": [1e+18, 1e+19, 1e+20, 1e+21], "seebeck_coefficient_microvolt_per_K": {"300 K": [456, 268, 113, 37], "600 K": [571, 374, 193, 72], "900 K": [637, 440, 251, 102]}, "seebeck_coefficient_with_scattering_by_density_of_states_microvolt_per_K": {"300 K": [354, 178, 63, 9], "600 K": [481, 288, 122, 20], "900 K": [549, 352, 170, 35]}, "seebeck_coefficient_by_axis_microvolt_per_K": {"a": {"300 K": [466, 276, 113, 37], "600 K": [573, 376, 193, 72], "900 K": [637, 440, 250, 101]}, "c": {"300 K": [439, 254, 113, 36], "600 K": [566, 371, 194, 72], "900 K": [637, 440, 252, 106]}}, "conductivity_over_relaxation_time_1e18_per_ohm_m_s": {"300 K": [0.051, 0.5, 4.7, 37], "600 K": [0.046, 0.46, 4.4, 36], "900 K": [0.042, 0.42, 4.1, 33]}, "conductivity_over_relaxation_time_by_axis_1e18_per_ohm_m_s": {"a": {"300 K": [0.047, 0.47, 4.7, 36], "600 K": [0.045, 0.45, 4.4, 35], "900 K": [0.041, 0.41, 4.0, 32]}, "c": {"300 K": [0.058, 0.55, 4.8, 38], "600 K": [0.049, 0.48, 4.6, 37], "900 K": [0.044, 0.44, 4.2, 35]}}, "fermi_level_below_the_valence_band_top_eV": {"300 K": [-0.06, 0.0, 0.1, 0.34], "600 K": [-0.2, -0.07, 0.07, 0.33], "900 K": [-0.36, -0.18, 0.02, 0.3]}, "conductivity_mass_in_electron_masses": {"300 K": [0.56, 0.57, 0.59, 0.76], "600 K": [0.61, 0.61, 0.64, 0.79], "900 K": [0.67, 0.67, 0.69, 0.85]}, "seebeck_mass_in_electron_masses": {"300 K": [0.75, 0.79, 0.9, 1.2], "600 K": [0.91, 0.92, 0.98, 1.2], "900 K": [1.0, 1.0, 1.1, 1.2]}, "highest_power_factor_over_relaxation_time_1e10_W_per_m_K2_s": {"300 K": 6.1, "600 K": 20, "900 K": 36}, "doping_at_that_power_factor_per_cm3": {"300 K": 9e+19, "600 K": 4e+20, "900 K": 6e+20}, "seebeck_coefficient_at_that_power_factor_microvolt_per_K": {"300 K": 117, "600 K": 107, "900 K": 129}, "gap_of_these_bands_eV": 1.94}, "ground_state": {"method": "r²SCAN+rVV10", "program": "dft", "energy_above_hull_meV_per_atom": 7, "magnetic_order": "none"}, "notes_on_the_results": {"notes": ["The bands are r²SCAN's, corrected by a fit to HSE06's own levels at 39 k-points. Near the edges the fit misses a point that is left out of it by about 2 meV, on average.", "The bands have a gap of 1.94 eV, against a gap of 1.47 eV in r²SCAN with spin–orbit coupling.", "Within 0.3 eV of their top, the valence bands have maxima at Γ (one valley) and at Γ (one valley, 0.05 eV lower)."], "on_the_method": {"known_error": "In our only tests with gaps over 1 eV in r²SCAN, on three oxides and TiCoSb, whose gaps reach 2.2 eV, it fell short of all 14 measured coefficients, typically by a third."}}, "run_times": {"this_property": ["r²SCAN single point, 2 runs (8 atoms): 10 s (36 k-points) and 19 s (200 k-points) on 4 vCPUs (AMD EPYC).", "r²SCAN single point with band energies, 2 runs (8 atoms, 36 k-points): 14 s (bands at 18 k-points) and 20 s (bands at 62 k-points) on 4 vCPUs (AMD EPYC).", "r²SCAN+SOC single point with band energies, 3 runs (8 atoms, 36 k-points): from 18 s (bands at 34 k-points) to 44 s (bands at 115 k-points) on 16 vCPUs (AMD EPYC), summing to 89 s.", "r²SCAN+SOC single point with band energies, 4 runs (8 atoms, 36 k-points): from 19 s (bands at 4 k-points) to 30 s (bands at 7 k-points) on 4 vCPUs (AMD EPYC), summing to 91 s.", "Gaussian-process model of a hybrid's correction to the bands, 3 runs: 1 to 2 s each on 4 vCPUs (AMD EPYC), summing to 4 s.", "HSE06+SOC single point with band energies, 2 runs (8 atoms, 16 k-points, light settings): 3.4 min (bands at 15 k-points) and 4.2 min (bands at 19 k-points) on 16 vCPUs (AMD EPYC).", "BoltzTraP2, band interpolation and Boltzmann transport (8 atoms, 16 bands, 192 irreducible k-points): 11 s on 4 vCPUs (AMD EPYC).", "BoltzTraP2, band interpolation and search for valleys (8 atoms, 16 bands, 192 irreducible k-points): 7 s on 4 vCPUs (AMD EPYC).", "Together these used 2.6 vCPU-hours."]}}